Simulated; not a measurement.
{"formula": "CaPdSn2", "space_group": "P2_1/m", "property": "relaxed structure and formation energy", "method": {"name": "r²SCAN", "program": "dft", "known_error": "On alloys and other crystals with few anions or none in our tests, it missed measured formation enthalpies by 0.05 eV per atom and volumes by 1.5% on average. Its competing phases and elements may have used any of our builds. Put on one zero, their energies agreed within 0.13 meV per atom in nine of ten, but about one magnetic run in fifty ended in another state."}, "notes": ["The values with spin–orbit coupling rest on a further run, with no atom moved. All the others leave it out.", "The hull is built from a list of measured and predicted phases of these elements, in the same method. Most of those were relaxed by a learned potential and then loosely by DFT, which in a few left the potential's cell as it was.", "In our tests the cohesive energies of 22 transition metals missed by 0.4 eV per atom on average, and a compound carries its elements' errors in proportion.", "The states at the Fermi level are averaged over about 0.1 eV.", "A label such as Sn1 counts that element's sites, in the structure's order.", "The formation energy is relative to fcc Ca, fcc Pd (ferromagnetic in r²SCAN, unlike the real metal; the moments lower that metal by about 10 meV per Pd atom) and grey Sn.", "r²SCAN puts grey tin, the reference for Sn, about 0.1 eV per atom too far below white tin, the metal (against the real difference in Mehl et al., arXiv:2010.07168). So a metal's formation energy can be about 0.1 eV too high for each Sn atom, as our fit to measured intermetallics also finds, with a wide scatter. That changes its energy above the hull only where elemental Sn is a competing phase."], "values": {"formation_energy_eV_per_atom": -0.646, "energy_above_hull_meV_per_atom": 40, "cohesive_energy_eV_per_atom": 3.82, "band_gap_eV": 0.0, "states_at_fermi_level_per_eV_per_atom": 0.39, "unenhanced_sommerfeld_coefficient_mJ_per_K2_per_mol_of_atoms": 0.92, "density_g_per_cm3": 6.46, "volume_Å3_per_atom": 24.66, "magnetic_order": "none", "formation_energy_with_spin_orbit_eV_per_atom": -0.643, "band_gap_with_spin_orbit_eV": 0.0, "states_at_fermi_level_with_spin_orbit_per_eV_per_atom": 0.39, "dimensions_of_bonding": 3, "is_polar": false, "nearest_neighbours_Å": {"Pd–Sn": 2.62, "Ca–Pd": 3.34}, "neighbours": {"Ca": "4 Pd (2 at 3.34 and 2 at 3.35 Å) and 9 Sn at 3.41 to 3.55 Å [1 more Sn at 4.11 Å]", "Pd": "5 Sn at 2.62 to 2.74 Å and 4 Ca (2 at 3.34 and 2 at 3.35 Å)", "Sn1": "1 Pd at 2.62 Å, 2 Sn at 2.81 Å and 5 Ca (2 at 3.41, 2 at 3.48 and 1 at 3.51 Å) [1 more Ca at 4.11 Å]", "Sn2": "4 Pd (2 at 2.72, 1 at 2.73 and 1 at 2.74 Å), 4 Sn (2 at 3.13 and 2 at 3.14 Å) and 4 Ca (1 at 3.54 and 3 at 3.55 Å) [distorted cuboctahedron]"}, "lowest_mixture_of_other_formulas": [{"formula": "Ca2Pd3Sn5", "space_group": "Cmc2_1", "share_of_atoms": 0.75, "formation_energy_eV_per_atom": -0.661, "structure_is_from": "Alexandria"}, {"formula": "Ca3PdSn3", "space_group": "C2/m", "share_of_atoms": 0.175, "formation_energy_eV_per_atom": -0.795, "structure_is_from": "Alexandria"}, {"formula": "CaSn2", "space_group": "R-3m", "share_of_atoms": 0.075, "formation_energy_eV_per_atom": -0.548, "structure_is_by_analogy": true}], "energy_above_that_mixture_meV_per_atom": 30}, "structure": {"cell": {"a": 4.435, "b": 4.427, "c": 10.201, "beta": 99.86}, "sites": [["Ca", "2e", 0.1402, 0.25, 0.2242], ["Pd", "2e", 0.3149, 0.25, 0.6582], ["Sn", "2e", 0.4045, 0.25, 0.9187], ["Sn", "2e", 0.7509, 0.25, 0.4994]], "relaxed_in": "r²SCAN", "before_relaxation": {"source": "a calculated one from the Alexandria database", "space_group": "P2_1/m", "cell": {"a": 4.298, "b": 4.432, "c": 10.374, "beta": 94.77}, "sites": [["Ca", "2e", 0.1926, 0.25, 0.2365], ["Pd", "2e", 0.2877, 0.25, 0.67], ["Sn", "2e", 0.3298, 0.25, 0.929], ["Sn", "2e", 0.7502, 0.25, 0.4974]]}}, "notes_on_the_results": {"notes": ["DFT reaches this structure both by itself and after a learned potential has taken the relaxation's first steps. No distortion of lower symmetry was looked for, except any that an order of spins or orbitals brings, so the crystal may be unstable against one.", "The crystal lies 40 meV per atom above another structure of this formula, one from the Materials Project in space group Cmcm. That structure has a formation energy of −0.685 eV per atom and 23.2 Å³ per atom, and is listed with 8 atoms in its primitive cell. On its own mesh of k-points, that structure's gap is zero in r²SCAN. The Materials Project or the COD lists a sample in that space group.", "No lower state came from starting with parallel or opposed spins."]}, "run_times": {"relaxation_and_ground_state": ["The learned potential PET-MAD, first guess at the structure, which DFT may not use (8 atoms): 11 s on 4 vCPUs (AMD EPYC).", "r²SCAN single point, 9 runs (8 atoms): from 6 s (168 k-points, light settings) to 45 s (168 k-points, spin-polarised, light settings) on 4 vCPUs, summing to 3.0 min.", "r²SCAN single point, 5 runs: from 10 s (8 atoms, 432 k-points) to 18 s (16 atoms, 98 k-points, spin-polarised, light settings) on 16 vCPUs (Intel Xeon), summing to 69 s.", "r²SCAN relaxation, 3 runs (8 atoms): from 16 s (210 k-points, 6 steps) to 17 s (210 k-points, 7 steps) on 16 vCPUs (Intel Xeon), summing to 49 s.", "r²SCAN relaxation (8 atoms, 72 k-points, 6 steps): 10 s on 4 vCPUs (AMD EPYC).", "r²SCAN single point with band energies (8 atoms, 240 k-points, bands at 347 k-points): 10 s on 16 vCPUs (Intel Xeon).", "r²SCAN single point with density of states (8 atoms, 96 k-points, 768-point k-mesh for the density of states): 13 s on 16 vCPUs (Intel Xeon).", "r²SCAN+SOC single point with density of states (8 atoms, 96 k-points, 768-point k-mesh for the density of states): 47 s on 16 vCPUs (Intel Xeon).", "Together these used 63 vCPU-minutes."]}}